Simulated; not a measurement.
{"formula": "Pd5TlP", "space_group": "P4/mmm", "property": "optical response and colour of a metal", "method": {"name": "r²SCAN", "program": "dft", "known_error": "In our tests on 21 metals, its reflectance near 633 nm missed the measured one by 4 percentage points in the median, but by 19 to 28 in copper, TiN and AuAl₂, and in an earlier test by 38 in VN."}, "notes": ["The spectrum is that of independent particles, without local fields or spin–orbit coupling. The free electrons' damping isn't calculated, but taken as 0.1 eV. The transitions between bands are smeared by 0.1 eV, and their lifetimes, which would smooth peaks and dips, are left out.", "A reflectance is a flat surface's at normal incidence, and the colour is that of its mirror reflection in daylight. They and ε are means over polarisations. The film is free-standing and has that mean ε, and the sunlight is AM1.5G. The sphere is far smaller than the wavelength, and a value for a range is a mean over photon energy.", "The lowest plasmon is taken as the first energy at which ε₁ rises through zero with an ε₂ under 2, or under 5 if that zero is sharp."], "values": {"unscreened_plasma_energy_of_free_electrons_eV": 3.27, "least_unscreened_plasma_energy_over_polarisations_eV": 3.02, "polarisation_of_plasmon_and_onset": "along c", "lowest_plasmon_eV": null, "interband_onset_eV": null, "reflectance_percent": {"450 nm": 57, "550 nm": 63, "633 nm": 61, "650 nm": 61}, "permittivity_at_633_nm": {"ε1": -5.8, "ε2": 24}, "interband_ε2": {"0.5 eV": 25, "0.75 eV": 50, "1 eV": 57, "1.25 eV": 43, "1.5 eV": 35, "2 eV": 23, "3 eV": 10, "5 eV": 5.8}, "plasmonic_quality_−ε1/ε2_at_633_nm": 0.24, "colour_CIELAB": {"L*": 83, "a*": -4, "b*": 5, "C*": 6}, "sunlight_absorbed_by_an_opaque_piece_percent": 38, "daylight_through_a_10_nm_film_percent": 20, "width_of_hyperbolic_range_eV": 0.0, "absorption_of_a_small_sphere_in_water_um2_per_um3": {"400 to 700 nm": 17, "700 to 1350 nm": 3.8}, "mean_interband_ε2_from_800_to_2500_nm": 45}, "structure": {"cell": {"a": 3.964, "c": 7.068}, "sites": [["Pd", "1a", 0, 0, 0], ["Pd", "4i", 0, 0.5, 0.3034], ["Tl", "1c", 0.5, 0.5, 0], ["P", "1b", 0, 0, 0.5]], "relaxed_in": "r²SCAN", "starting_structure": "a calculated one from the Materials Project"}, "ground_state": {"method": "r²SCAN", "program": "dft", "energy_above_hull_meV_per_atom": 0, "magnetic_order": "none"}, "notes_on_the_results": {"notes": ["The free electrons' plasma energy is 3.27 eV (3.0 across c and 3.7 along c). The plasmon is given for light polarised along c, where the crystal conducts best. That polarisation's ε₁ first rises through zero at 0.49 eV, but with an ε₂ of 26 that is too damped to count as a plasmon. That polarisation has no plasmon up to 24 eV.", "Up to 8 eV, the mean ε₂ of the transitions between bands has a local peak of 63 at 0.9 eV. For light polarised along c, the ε₂ of the transitions between bands is already over 1 at 0.3 eV, the lowest energy that is looked at, so no onset is given.", "At 633 nm, by axis, ε is −11 + 27i across c and 3.8 + 19i along c. Depending on the polarisation, it reflects 66% across c and 49% along c, a contrast of 17 points.", "The absorption of a small sphere of it in water has no strong, clear peak between 0.5 and 5 eV, but rises to 71 μm² per μm³ by 5 eV. The sphere's plasmon needs ε₁ near −3.5 and a small ε₂.", "From 4.63 eV to 5.67 eV, ε₁ is negative for one polarisation and positive for another, and that is the widest of several such stretches. But to count as hyperbolic it has to be larger in size than ε₂ in both, and no such range is 0.05 eV wide. Within that stretch it comes nearest at 5.32 eV, where ε is −0.51 + 5.4i across c and 0.70 + 5.4i along c."]}, "run_times": {"this_property": ["r²SCAN single point with independent-particle optics (7 atoms, 512 k-points, 59 empty bands): 7.7 min on 4 vCPUs (AMD EPYC)."]}}